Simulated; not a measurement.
{"material": "amorphous SiO₂/largely crystalline HfO₂ with an oxide layer of Bi", "family": "dipole layers between amorphous silica and largely crystalline hafnia", "design": {"dopant": "Bi", "codopant": null, "share": 50}, "added_cations_1e14_per_cm2": {"Bi": 7.26}, "method": "Learned potentials made this structure. NEP89 quenched the two films, and PET-MAD relaxed them, and then, with every mass set to 25 u, melted the middle of the stack at 5000 K, held it at 3200 K for 4.5 ps, cooled it to 1400 K in 9 ps and then to 100 K, and relaxed it. r²SCAN at 500 eV (PAW, Γ point, dipole correction) then relaxed it for up to 12 steps, towards 0.12 eV/Å. Atoms tagged 0 stayed where the potentials put them, and those tagged 2 moved as one body. The undoped stacks' and crystalline oxides' values were calculated beforehand in the DFT code, with the same PAW files. A threshold shift is the vacuum step of a blank, which is the same stack with a layer of HfO₂, less this stack's.", "check_against_measurements": "This method missed its check: for six elements, differences between mean shifts were 0.32 V off, where 0.25 was allowed and predicting no change gives 0.44. That supports a large change's direction, and not its size. The other quantities are unchecked. No measured shift was compared for Bi.", "limits": "There is no silicon channel, gate metal or fixed charge, and the layer was put at the interface by hand. The potentials have no explicit long-range electrostatics. PET-MAD's energies favour large dipoles more than r²SCAN's do, so it probably exaggerates differences between layers. The slab's free faces can set its gap. The melt's height is fixed by an assumed volume for each oxide, which the added thickness mostly repeats.", "note": "This is one small glass. Its step scatters from glass to glass by 0.6 to 1.2 V, depending on the layer, so only the mean of many is a prediction. A state's shares are as the DFT code divides it among the atoms, and another division would give other shares.", "zero_of_the_shifts": "The blank only adds HfO₂ to HfO₂, which should shift nothing, yet its vacuum step lies 0.26 ± 0.05 V from that of the stack with no layer, for an unknown cause. So the zero of these shifts is unsure by about that much, and those from the blank were mostly more negative than the measured ones.", "threshold_shift_of_all_cells_V": {"mean": -0.673, "standard_error": 0.064, "cells": 128, "mean_from_the_stack_with_no_layer": -0.408}, "r2SCAN": {"vacuum_step_hafnia_less_silica_eV": -0.82, "slab_gap_eV": 3.076, "highest_filled_state_shares": {"O": 0.95, "Si": 0.0, "Hf": 0.05, "Bi": 0.0}, "lowest_empty_state_shares": {"O": 0.42, "Si": 0.02, "Hf": 0.02, "Bi": 0.53}, "threshold_shift_V": -1.005, "largest_force_left_eV_per_angstrom": 0.081, "dopants": {"Bi": {"effective_coordination_number": 3.37, "oxygen_bond_angstrom": 2.159, "share_of_its_oxygens_on_Si": 0.42, "share_of_its_oxygens_on_Hf": 0.62}}, "Si_O_Si_bridges": 39, "oxygens_on_one_Si": 18, "O_O_bonds": 0}, "structure_from_the_learned_potentials": {"cell_angstrom": [10.5, 10.5, 30.0], "elements": "O Si O O O O O O Si Si O O O Si O O O Si O O Si O O O Si Si O Si Si Si Si O O O O O O Si Si O Si O Si O O O O O Si Si O O O Si O O O Si O O Si O Si O O Si Si O O O O O Hf O O O Hf O O O O O O O O O Hf O Hf O O O O O O O Hf O O O O O Hf O Hf O O O Hf O Hf Hf Hf O O O Hf O Hf Hf O O O Hf Hf O Hf O Hf O O Hf O O O Hf O Hf Hf Hf O Hf O O O Bi Bi Bi O O O O Bi O Bi O O Bi O O Bi O Bi O", "tags": "11000011000111110101000110110001100010001001010111000100100101010110100021211122221122221212212211122111121222221212111121122122212211111212211111111111111111111111", "positions_angstrom": [[6.572, 6.385, 17.922], [0.695, 1.223, 9.431], [7.84, 9.416, 5.833], [8.157, 5.403, 7.622], [1.144, 0.239, 6.079], [3.814, 4.537, 5.82], [5.525, 7.363, 12.378], [6.579, 0.792, 9.956], [5.002, 1.686, 6.355], [2.759, 5.348, 6.783], [5.724, 2.92, 5.609], [5.183, 9.669, 13.978], [7.658, 6.352, 11.32], [4.689, 2.565, 11.874], [10.132, 6.478, 12.167], [3.214, 9.385, 12.064], [7.448, 3.324, 9.13], [9.091, 5.584, 11.343], [1.737, 1.59, 8.202], [3.539, 1.438, 11.657], [8.158, 5.497, 5.994], [0.932, 2.723, 5.881], [3.029, 6.828, 6.201], [9.404, 5.178, 9.802], [6.336, 5.736, 16.487], [9.995, 9.21, 8.885], [9.75, 8.64, 10.357], [10.218, 2.907, 11.846], [6.322, 9.556, 6.399], [4.019, 7.942, 6.817], [8.679, 4.283, 8.672], [4.932, 4.86, 16.253], [1.157, 3.475, 12.284], [1.177, 5.092, 6.681], [6.14, 9.698, 8.017], [0.122, 8.522, 5.836], [7.618, 0.686, 14.518], [4.744, 5.787, 8.679], [5.435, 4.437, 6.064], [9.903, 0.354, 8.934], [6.26, 7.061, 10.985], [5.652, 0.36, 5.738], [0.051, 3.935, 6.459], [5.402, 5.946, 10.133], [9.838, 3.474, 7.854], [5.198, 2.985, 10.366], [8.956, 8.503, 7.872], [1.625, 0.243, 10.406], [3.147, 0.062, 10.942], [6.193, 2.28, 9.293], [4.578, 7.365, 8.253], [5.369, 8.294, 5.985], [9.338, 4.465, 5.505], [3.642, 9.262, 13.647], [8.583, 6.984, 5.594], [2.973, 9.179, 6.726], [0.028, 2.409, 10.309], [1.333, 9.26, 6.683], [5.412, 1.902, 7.9], [9.596, 2.563, 20.936], [9.041, 8.372, 6.251], [6.384, 8.564, 10.328], [1.845, 1.586, 6.582], [2.69, 10.203, 14.505], [5.596, 4.886, 7.626], [10.352, 3.413, 19.707], [5.816, 9.88, 9.545], [3.397, 1.702, 6.172], [4.227, 10.119, 9.807], [3.217, 5.222, 8.365], [0.969, 8.95, 8.24], [6.674, 5.241, 5.365], [6.517, 7.744, 24.209], [6.278, 2.251, 16.641], [10.473, 6.005, 24.582], [9.507, 9.531, 13.415], [8.184, 5.822, 19.222], [4.093, 2.527, 21.06], [2.415, 9.501, 24.629], [5.22, 9.493, 24.578], [2.734, 4.246, 22.805], [0.014, 4.257, 22.619], [5.947, 7.032, 15.479], [7.401, 3.911, 18.848], [2.416, 5.995, 24.623], [7.989, 0.747, 22.818], [6.515, 0.744, 24.205], [7.661, 9.498, 24.635], [4.477, 3.039, 16.866], [0.02, 0.748, 22.622], [9.999, 2.218, 18.623], [10.465, 2.508, 24.573], [2.739, 0.746, 22.814], [4.023, 9.295, 21.024], [5.27, 7.738, 22.62], [7.992, 7.751, 22.824], [8.123, 9.27, 19.07], [6.593, 2.46, 20.888], [7.555, 4.854, 15.943], [5.263, 4.243, 22.612], [2.409, 2.5, 24.624], [2.372, 9.817, 17.372], [2.989, 9.516, 19.298], [1.759, 0.598, 20.016], [2.094, 0.891, 15.941], [0.022, 7.762, 22.629], [2.672, 2.161, 17.5], [7.986, 4.252, 22.812], [3.854, 5.995, 23.096], [7.656, 2.497, 24.624], [9.104, 6.001, 23.108], [1.266, 4.25, 24.202], [2.9, 2.289, 19.513], [5.269, 0.74, 22.617], [7.172, 9.267, 17.298], [5.218, 5.989, 24.574], [5.23, 7.52, 20.51], [3.579, 2.338, 15.184], [5.811, 0.685, 20.545], [9.679, 0.768, 14.502], [5.214, 2.496, 24.571], [4.02, 3.789, 12.69], [9.937, 10.127, 18.532], [1.272, 7.751, 24.212], [1.266, 0.75, 24.207], [4.441, 3.632, 18.827], [3.855, 9.496, 23.101], [7.661, 5.994, 24.633], [9.099, 2.501, 23.099], [4.435, 8.16, 18.678], [10.471, 9.509, 24.593], [3.85, 2.497, 23.094], [7.463, 0.819, 19.094], [1.425, 3.478, 20.031], [6.558, 9.194, 20.36], [8.028, 2.301, 17.9], [8.884, 2.266, 15.98], [6.512, 4.245, 24.2], [10.285, 0.677, 20.342], [9.108, 9.501, 23.113], [2.74, 7.749, 22.817], [5.591, 4.078, 20.503], [1.386, 8.224, 19.456], [6.597, 5.946, 20.515], [3.322, 7.727, 14.13], [7.287, 2.972, 14.772], [6.795, 10.42, 12.804], [4.683, 6.189, 13.839], [9.989, 4.836, 19.073], [9.204, 9.653, 20.946], [9.062, 4.086, 12.017], [4.032, 5.983, 20.955], [0.297, 8.476, 12.153], [0.943, 2.041, 14.735], [0.426, 8.7, 17.351], [5.92, 1.887, 12.699], [9.208, 6.262, 20.992], [2.188, 3.688, 14.036], [4.367, 0.666, 19.124], [0.26, 10.397, 15.954], [5.327, 8.825, 16.688], [9.012, 7.539, 18.583], [0.792, 6.582, 20.763], [9.595, 1.73, 12.738]]}, "structure_after_r2SCAN": {"cell_angstrom": [10.5, 10.5, 30.0], "elements": "O Si O O O O O O Si Si O O O Si O O O Si O O Si O O O Si Si O Si Si Si Si O O O O O O Si Si O Si O Si O O O O O Si Si O O O Si O O O Si O O Si O Si O O Si Si O O O O O Hf O O O Hf O O O O O O O O O Hf O Hf O O O O O O O Hf O O O O O Hf O Hf O O O Hf O Hf Hf Hf O O O Hf O Hf Hf O O O Hf Hf O Hf O Hf O O Hf O O O Hf O Hf Hf Hf O Hf O O O Bi Bi Bi O O O O Bi O Bi O O Bi O O Bi O Bi O", "tags": "11000011000111110101000110110001100010001001010111000100100101010110100021211122221122221212212211122111121222221212111121122122212211111212211111111111111111111111", "positions_angstrom": [[6.945, 6.177, 17.898], [0.727, 1.19, 9.448], [7.84, 9.416, 5.833], [8.157, 5.403, 7.622], [1.144, 0.239, 6.079], [3.814, 4.537, 5.82], [5.576, 7.348, 12.373], [6.639, 0.767, 9.932], [5.002, 1.686, 6.355], [2.759, 5.348, 6.783], [5.724, 2.92, 5.609], [5.299, 9.583, 13.962], [7.66, 6.257, 11.344], [4.769, 2.495, 11.918], [10.138, 6.415, 12.175], [3.203, 9.407, 12.172], [7.448, 3.324, 9.13], [9.105, 5.512, 11.36], [1.737, 1.59, 8.202], [3.56, 1.429, 11.705], [8.158, 5.497, 5.994], [0.932, 2.723, 5.881], [3.029, 6.828, 6.201], [9.413, 5.159, 9.804], [6.496, 5.67, 16.47], [9.995, 9.21, 8.885], [9.77, 8.634, 10.358], [10.299, 2.865, 11.905], [6.322, 9.556, 6.399], [4.019, 7.942, 6.817], [8.679, 4.283, 8.672], [5.076, 4.792, 16.402], [1.215, 3.468, 12.369], [1.177, 5.092, 6.681], [6.14, 9.698, 8.017], [0.122, 8.522, 5.836], [7.808, 0.453, 14.549], [4.744, 5.787, 8.679], [5.435, 4.437, 6.064], [9.903, 0.354, 8.934], [6.298, 7.019, 10.981], [5.652, 0.36, 5.738], [0.051, 3.935, 6.459], [5.408, 5.931, 10.128], [9.838, 3.474, 7.854], [5.242, 2.93, 10.403], [8.956, 8.503, 7.872], [1.683, 0.2, 10.397], [3.185, 0.042, 11.006], [6.216, 2.253, 9.294], [4.578, 7.365, 8.253], [5.369, 8.294, 5.985], [9.338, 4.465, 5.505], [3.747, 9.183, 13.714], [8.583, 6.984, 5.594], [2.973, 9.179, 6.726], [0.103, 2.365, 10.364], [1.333, 9.26, 6.683], [5.412, 1.902, 7.9], [9.755, 2.433, 21.106], [9.041, 8.372, 6.251], [6.459, 8.512, 10.301], [1.845, 1.586, 6.582], [2.892, 10.065, 14.723], [5.596, 4.886, 7.626], [10.564, 3.283, 19.91], [5.873, 9.847, 9.561], [3.397, 1.702, 6.172], [4.298, 10.073, 9.914], [3.217, 5.222, 8.365], [0.969, 8.95, 8.24], [6.674, 5.241, 5.365], [6.663, 7.603, 24.416], [6.448, 2.15, 16.788], [10.619, 5.865, 24.789], [9.936, 9.428, 13.444], [8.379, 5.652, 19.331], [4.261, 2.345, 21.25], [2.561, 9.361, 24.836], [5.366, 9.352, 24.785], [2.88, 4.106, 23.012], [0.16, 4.116, 22.826], [5.999, 7.048, 15.627], [7.952, 3.76, 18.666], [2.562, 5.855, 24.83], [8.135, 0.606, 23.025], [6.661, 0.604, 24.412], [7.807, 9.357, 24.842], [4.655, 2.967, 17.015], [0.166, 0.608, 22.829], [10.266, 2.117, 18.783], [10.612, 2.368, 24.78], [2.885, 0.606, 23.021], [4.048, 9.033, 21.216], [5.416, 7.598, 22.827], [8.138, 7.611, 23.031], [8.272, 9.148, 19.342], [6.751, 2.539, 20.928], [7.565, 4.877, 15.572], [5.409, 4.102, 22.819], [2.555, 2.36, 24.831], [2.5, 9.704, 17.54], [3.132, 9.339, 19.466], [1.932, 0.418, 20.185], [2.247, 0.794, 16.089], [0.168, 7.622, 22.836], [2.88, 2.009, 17.66], [8.132, 4.112, 23.019], [4.0, 5.855, 23.302], [7.803, 2.357, 24.831], [9.25, 5.861, 23.315], [1.412, 4.109, 24.409], [3.087, 2.098, 19.668], [5.415, 0.599, 22.824], [7.342, 9.166, 17.542], [5.365, 5.848, 24.781], [5.393, 7.455, 20.724], [3.731, 2.28, 15.338], [6.023, 0.725, 20.739], [9.882, 0.625, 14.52], [5.36, 2.356, 24.778], [4.151, 3.715, 12.78], [10.049, 10.044, 18.722], [1.418, 7.611, 24.419], [1.412, 0.61, 24.414], [4.574, 3.516, 18.995], [4.001, 9.356, 23.308], [7.808, 5.854, 24.84], [9.245, 2.361, 23.306], [4.658, 8.035, 18.829], [10.617, 9.369, 24.8], [3.996, 2.356, 23.301], [7.672, 0.712, 19.352], [1.631, 3.259, 20.284], [6.681, 9.113, 20.609], [8.346, 2.044, 17.968], [9.053, 2.135, 16.014], [6.658, 4.105, 24.407], [10.471, 0.557, 20.552], [9.254, 9.361, 23.32], [2.886, 7.608, 23.024], [5.555, 4.079, 20.735], [1.532, 8.048, 19.56], [6.707, 5.812, 20.516], [3.424, 7.622, 14.105], [7.399, 2.807, 14.862], [6.904, 10.326, 12.821], [4.87, 6.161, 13.901], [10.324, 4.781, 19.36], [9.378, 9.535, 21.153], [9.112, 4.014, 12.013], [4.22, 5.832, 21.153], [0.487, 8.323, 12.037], [1.144, 1.886, 14.76], [0.544, 8.637, 17.511], [5.999, 1.762, 12.698], [9.3, 6.103, 21.197], [2.325, 3.576, 14.104], [4.555, 0.495, 19.355], [0.382, 10.373, 16.127], [5.492, 8.82, 16.896], [9.18, 7.425, 18.832], [0.874, 6.406, 20.902], [9.686, 1.694, 12.817]]}, "run_times": ["melt and quench of 2 cells with the learned potential PET-MAD, 64 runs (164 atoms): 2,056 to 6,137 s each on 4 vCPUs (AMD EPYC, Intel Xeon).", "r²SCAN relaxation, 128 runs (164 atoms): 102 to 1,683 s each on 16 vCPUs (AMD EPYC, Intel Xeon).", "HSE06 single point, 4 runs (164 atoms): 392 to 1,036 s each on 16 vCPUs (AMD EPYC, Intel Xeon)."]}